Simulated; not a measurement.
{"series": "on AlN(10-10), with one NH₂ on each top Al and one H on each top N: AlCl₃ monomer loses one Cl after another, the first as it arrives from the gas", "what_changes": "the number of ligands already lost", "about": "These values are gathered from the members' own records, and the series may have further members that aren't given here. A pair of members is compared in the methods that have both. The methods disagree on it if two put it in opposite orders, each by more than any stated margin, and it's otherwise too close to tell if one is within that margin. Signs are counted likewise. A percentage is null where the mean size is within the margin. Agreement between methods doesn't show that they're right.", "quantities": [{"quantity": "the barrier from the lowest earlier minimum on the surface to the saddle, in eV", "methods_and_checks": ["Plane-wave PAW DFT on slabs in the DFT code, with no zero-point terms. A learned potential proposed the structures, r²SCAN+rVV10 converged them, and any other method is a single point on those. This sort of step missed our check against measurements. Against 4 measured apparent activation energies, of silanes with silica's OH and of water with Al–CH₃, with zero-point terms added, r²SCAN+rVV10 was off by 0.27 eV on average (31% of their mean size), and too low in 2. On the same structures the error was 0.26 eV (30%) in HSE06-D3(BJ), 0.28 eV (33%) in rev-vdW-DF2, 0.48 eV (56%) in RPBE. Of 5 differences over 0.3 eV between those cases, r²SCAN+rVV10 had the right sign in 3, and was off by 0.45 eV (55%) on average. One reference was measured in supercritical CO₂, and one is our slope through two measured rates. No barrier of a metal precursor, or on a nitride, was checked. As a rough test of energies, one molecule's ligand exchanges in r²SCAN+rVV10 released this share of a whole cycle's measured heat, which includes the film's condensation: 72% for Al₂O₃. RPBE has no dispersion term, so can put a state that dispersion binds, as it does a large adsorbed molecule, far too high. The methods' agreement is therefore also counted without it."], "members": [{"member": "0", "note": "Its own record lists a doubt. Its largest rise ends at a product far above its lowest.", "r²SCAN+rVV10": 0.71, "HSE06-D3(BJ)": 0.71, "rev-vdW-DF2": 0.63, "RPBE": 0.46, "ωB97M-V": 0.79}, {"member": "1", "note": "Its own record lists a doubt. Its step draws two distant sites together, and its energies may be far lower at a closer pair. Its largest rise ends at a product far above its lowest. Its saddle is very loose, or another motion's.", "r²SCAN+rVV10": 1.95, "HSE06-D3(BJ)": 1.96, "rev-vdW-DF2": 1.78, "RPBE": 1.7, "ωB97M-V": 1.96}], "agreement": {"margin": 0.03, "all methods but RPBE": {"on_each_member's_sign": {"agree": 2, "disagree": 0}, "on_each_pair's_order": {"agree": 1, "disagree": 0}}, "all methods": {"on_each_member's_sign": {"agree": 2, "disagree": 0}, "on_each_pair's_order": {"agree": 1, "disagree": 0}}, "HSE06-D3(BJ) against r²SCAN+rVV10": {"on_each_member's_sign": {"agree": 2, "disagree": 0}, "on_each_pair's_order": {"agree": 1, "disagree": 0}, "mean_difference": 0.005, "mean_absolute_difference_as_percent_of_the_mean_size": 0.4, "mean_absolute_difference_in_changes_between_members_as_percent_of_their_mean_size": 0.8}, "rev-vdW-DF2 against r²SCAN+rVV10": {"on_each_member's_sign": {"agree": 2, "disagree": 0}, "on_each_pair's_order": {"agree": 1, "disagree": 0}, "mean_difference": -0.125, "mean_absolute_difference_as_percent_of_the_mean_size": 9.4, "mean_absolute_difference_in_changes_between_members_as_percent_of_their_mean_size": 7.3}, "ωB97M-V against r²SCAN+rVV10": {"on_each_member's_sign": {"agree": 2, "disagree": 0}, "on_each_pair's_order": {"agree": 1, "disagree": 0}, "mean_difference": 0.045, "mean_absolute_difference_as_percent_of_the_mean_size": 3.4, "mean_absolute_difference_in_changes_between_members_as_percent_of_their_mean_size": 5.6}, "RPBE against r²SCAN+rVV10": {"on_each_member's_sign": {"agree": 2, "disagree": 0}, "on_each_pair's_order": {"agree": 1, "disagree": 0}, "mean_difference": -0.25, "mean_absolute_difference_as_percent_of_the_mean_size": 18.8, "mean_absolute_difference_in_changes_between_members_as_percent_of_their_mean_size": 0.0}}}, {"quantity": "the largest rise on the whole way from the reactants to the products, any desorption included, in eV", "methods_and_checks": ["Plane-wave PAW DFT on slabs in the DFT code, with no zero-point terms. A learned potential proposed the structures, r²SCAN+rVV10 converged them, and any other method is a single point on those. This sort of step missed our check against measurements. Against 4 measured apparent activation energies, of silanes with silica's OH and of water with Al–CH₃, with zero-point terms added, r²SCAN+rVV10 was off by 0.27 eV on average (31% of their mean size), and too low in 2. On the same structures the error was 0.26 eV (30%) in HSE06-D3(BJ), 0.28 eV (33%) in rev-vdW-DF2, 0.48 eV (56%) in RPBE. Of 5 differences over 0.3 eV between those cases, r²SCAN+rVV10 had the right sign in 3, and was off by 0.45 eV (55%) on average. One reference was measured in supercritical CO₂, and one is our slope through two measured rates. No barrier of a metal precursor, or on a nitride, was checked. As a rough test of energies, one molecule's ligand exchanges in r²SCAN+rVV10 released this share of a whole cycle's measured heat, which includes the film's condensation: 72% for Al₂O₃. RPBE has no dispersion term, so can put a state that dispersion binds, as it does a large adsorbed molecule, far too high. The methods' agreement is therefore also counted without it."], "members": [{"member": "0", "note": "Its own record lists a doubt. Its largest rise ends at a product far above its lowest.", "r²SCAN+rVV10": 1.47, "HSE06-D3(BJ)": 1.49, "rev-vdW-DF2": 1.29, "RPBE": 0.57, "ωB97M-V": 1.44}, {"member": "1", "note": "Its own record lists a doubt. Its step draws two distant sites together, and its energies may be far lower at a closer pair. Its largest rise ends at a product far above its lowest.", "r²SCAN+rVV10": 3.19, "HSE06-D3(BJ)": 3.25, "rev-vdW-DF2": 2.89, "RPBE": 2.25, "ωB97M-V": 3.19}], "agreement": {"margin": 0.03, "all methods but RPBE": {"on_each_member's_sign": {"agree": 2, "disagree": 0}, "on_each_pair's_order": {"agree": 1, "disagree": 0}}, "all methods": {"on_each_member's_sign": {"agree": 2, "disagree": 0}, "on_each_pair's_order": {"agree": 1, "disagree": 0}}, "HSE06-D3(BJ) against r²SCAN+rVV10": {"on_each_member's_sign": {"agree": 2, "disagree": 0}, "on_each_pair's_order": {"agree": 1, "disagree": 0}, "mean_difference": 0.04, "mean_absolute_difference_as_percent_of_the_mean_size": 1.7, "mean_absolute_difference_in_changes_between_members_as_percent_of_their_mean_size": 2.3}, "rev-vdW-DF2 against r²SCAN+rVV10": {"on_each_member's_sign": {"agree": 2, "disagree": 0}, "on_each_pair's_order": {"agree": 1, "disagree": 0}, "mean_difference": -0.24, "mean_absolute_difference_as_percent_of_the_mean_size": 10.3, "mean_absolute_difference_in_changes_between_members_as_percent_of_their_mean_size": 7.0}, "ωB97M-V against r²SCAN+rVV10": {"on_each_member's_sign": {"agree": 2, "disagree": 0}, "on_each_pair's_order": {"agree": 1, "disagree": 0}, "mean_difference": -0.015, "mean_absolute_difference_as_percent_of_the_mean_size": 0.6, "mean_absolute_difference_in_changes_between_members_as_percent_of_their_mean_size": 1.7}, "RPBE against r²SCAN+rVV10": {"on_each_member's_sign": {"agree": 2, "disagree": 0}, "on_each_pair's_order": {"agree": 1, "disagree": 0}, "mean_difference": -0.92, "mean_absolute_difference_as_percent_of_the_mean_size": 39.5, "mean_absolute_difference_in_changes_between_members_as_percent_of_their_mean_size": 2.3}}}, {"quantity": "the reaction energy, in eV", "methods_and_checks": ["Plane-wave PAW DFT on slabs in the DFT code, with no zero-point terms. A learned potential proposed the structures, r²SCAN+rVV10 converged them, and any other method is a single point on those. This sort of step missed our check against measurements. Against 4 measured apparent activation energies, of silanes with silica's OH and of water with Al–CH₃, with zero-point terms added, r²SCAN+rVV10 was off by 0.27 eV on average (31% of their mean size), and too low in 2. On the same structures the error was 0.26 eV (30%) in HSE06-D3(BJ), 0.28 eV (33%) in rev-vdW-DF2, 0.48 eV (56%) in RPBE. Of 5 differences over 0.3 eV between those cases, r²SCAN+rVV10 had the right sign in 3, and was off by 0.45 eV (55%) on average. One reference was measured in supercritical CO₂, and one is our slope through two measured rates. No barrier of a metal precursor, or on a nitride, was checked. As a rough test of energies, one molecule's ligand exchanges in r²SCAN+rVV10 released this share of a whole cycle's measured heat, which includes the film's condensation: 72% for Al₂O₃. RPBE has no dispersion term, so can put a state that dispersion binds, as it does a large adsorbed molecule, far too high. The methods' agreement is therefore also counted without it."], "members": [{"member": "0", "note": "Its own record lists a doubt. Its largest rise ends at a product far above its lowest.", "r²SCAN+rVV10": -1.67, "HSE06-D3(BJ)": -1.93, "rev-vdW-DF2": -1.49, "RPBE": -0.57, "ωB97M-V": -1.73}, {"member": "1", "note": "Its own record lists a doubt. Its step draws two distant sites together, and its energies may be far lower at a closer pair. Its largest rise ends at a product far above its lowest.", "r²SCAN+rVV10": 2.69, "HSE06-D3(BJ)": 2.72, "rev-vdW-DF2": 2.42, "RPBE": 1.83, "ωB97M-V": 2.67}], "agreement": {"margin": 0.03, "all methods but RPBE": {"on_each_member's_sign": {"agree": 2, "disagree": 0}, "on_each_pair's_order": {"agree": 1, "disagree": 0}}, "all methods": {"on_each_member's_sign": {"agree": 2, "disagree": 0}, "on_each_pair's_order": {"agree": 1, "disagree": 0}}, "HSE06-D3(BJ) against r²SCAN+rVV10": {"on_each_member's_sign": {"agree": 2, "disagree": 0}, "on_each_pair's_order": {"agree": 1, "disagree": 0}, "mean_difference": -0.115, "mean_absolute_difference_as_percent_of_the_mean_size": 6.7, "mean_absolute_difference_in_changes_between_members_as_percent_of_their_mean_size": 6.7}, "rev-vdW-DF2 against r²SCAN+rVV10": {"on_each_member's_sign": {"agree": 2, "disagree": 0}, "on_each_pair's_order": {"agree": 1, "disagree": 0}, "mean_difference": -0.045, "mean_absolute_difference_as_percent_of_the_mean_size": 10.3, "mean_absolute_difference_in_changes_between_members_as_percent_of_their_mean_size": 10.3}, "ωB97M-V against r²SCAN+rVV10": {"on_each_member's_sign": {"agree": 2, "disagree": 0}, "on_each_pair's_order": {"agree": 1, "disagree": 0}, "mean_difference": -0.04, "mean_absolute_difference_as_percent_of_the_mean_size": 1.8, "mean_absolute_difference_in_changes_between_members_as_percent_of_their_mean_size": 0.9}, "RPBE against r²SCAN+rVV10": {"on_each_member's_sign": {"agree": 2, "disagree": 0}, "on_each_pair's_order": {"agree": 1, "disagree": 0}, "mean_difference": 0.12, "mean_absolute_difference_as_percent_of_the_mean_size": 45.0, "mean_absolute_difference_in_changes_between_members_as_percent_of_their_mean_size": 45.0}}}]}